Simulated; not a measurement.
{"formula": "Tl2SnS3", "space_group": "C2/m", "property": "the band gap in the modified Becke–Johnson potential, a semilocal stand-in for a hybrid", "method": {"name": "the mBJ potential, starting from the crystal as relaxed in r²SCAN+rVV10", "program": "VASP 6.6.1", "run_in": "mBJ", "in_general": "Tran and Blaha's potential (2009) is made for gaps. It is self-consistent on the ground state's structure and magnetic order, without spin–orbit coupling. In our tests against measured gaps, it erred by 0.2 eV without bias for 29 common s–p semiconductors, where r²SCAN was 0.55 too low. mBJ averaged 0.7 too low for wide-gap insulators, 0.4 for empty d shells and 1.3 for copper(I). Open d shells can be far off. VASP gives the potential and its levels, and our own scripts find the band edges.", "caveats": ["The authors of mBJ fitted its two parameters to the measured band gaps of 23 solids, and this crystal may have been among them."]}, "structure": {"cell": {"a": 22.97, "b": 3.851, "c": 7.376, "beta": 93.69}, "sites": [["Tl", "4i", 0.0076, 0, 0.2535], ["Tl", "4i", 0.1614, 0, 0.7854], ["Sn", "4i", 0.3496, 0, 0.7224], ["S", "4i", 0.2172, 0, 0.2815], ["S", "4i", 0.4099, 0, 0.4742], ["S", "4i", 0.4139, 0, 0.9874]], "relaxed_in": "r²SCAN+rVV10", "starting_structure": "a measured one from the Crystallography Open Database"}, "values": {"band_gap_in_mBJ_in_eV": 1.31, "excess_of_the_least_direct_gap_over_the_band_gap_in_mBJ_in_eV": 0}, "notes_on_the_results": {"notes": ["Band gap in mBJ, by VASP, on the structure that r²SCAN+rVV10 gave: 1.31 eV, direct, at Γ.", "The potential's strength c, which follows from the cell's mean of |∇ρ|/ρ, is 1.26. Becke and Johnson's own potential has c = 1.", "Band gap in r²SCAN+rVV10 itself, by our DFT code in the ground state: 1.07 eV, indirect, from Γ to the zone-boundary point k = (0.5, 0.5, 0). Here k is in the reciprocal axes of the conventional cell."]}, "run_times": {"this_calculation": ["VASP, mBJ ground state and band-edge search (12 atoms, 36 k-points): 5.8 min on 16 vCPUs (AMD EPYC)."]}}